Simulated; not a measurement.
{"series": "H at the O vacancy of amorphous SiO₂ in a stack of HfO₂/SiO₂ on Si(001) (model 2), by its depth at interface 1, the upper (001) face of Si under SiO₂", "what_changes": "its depth, and with it the local bonds and strain, which differ from site to site", "about": "These values are gathered from the members' own records, and the series may have further members that aren't given here. A pair of members is compared in the methods that have both. The methods disagree on it if two put it in opposite orders, each by more than any stated margin, and it's otherwise too close to tell if one is within that margin. Signs are counted likewise. A percentage is null where the mean size is within the margin. Agreement between methods doesn't show that they're right.", "quantities": [{"quantity": "the binding energy against the free atoms or radicals, in eV, with the Fermi level at mid-gap in Si", "methods_and_checks": ["Plane-wave PAW DFT, with waves that fade out about a cutoff of 510 eV and end at 561, the one k-point (¼, ¼, ¼) and 0.01 eV of Gaussian smearing. The meta-GGA r²SCAN and the screened hybrid HSE06 each relaxed all the atoms, at a fixed lattice. The learned potential PET-MAD proposed the forms. Each defect is in its lowest held charge, and a group such as OH is whole unless a note says otherwise. A layer's band edges are calculated apart, in the same functional on a k-mesh, and lined up by the potential at its inner atoms. They are the bulk material's, and lack a thin layer's confinement, though a monolayer's are those of the lone sheet. A crystal's have r²SCAN's shift from spin–orbit coupling, which nothing else has, and a glass's lie in the tails of its bands. Against 10 measured activation energies of H₂'s reaction with dangling bonds and of the H's loss, with zero-point terms, HSE06 was 0.35 eV off on average (16% of their size). That missed our marks, but beat predicting no change between like cases. The others' mean misses were: HISS 0.36 eV (17%), r²SCAN 0.39 eV (18%). At the Si and Ge of a channel, its barriers counted from H₂ in the gas were on average 0.33 eV too low (21%), and its energies to free an H atom 0.48 eV too high (18%). Some of the measured barriers count from H₂ dissolved in the oxide, which could move that first error by 0.1 eV (6%) either way. Those are all in Si, SiGe, SiC or SiO₂, and no other material's, passivant's or step's energy was checked. r²SCAN's anharmonic X–H stretches were on average 2.6% from 12 measured ones, some of them on free surfaces. That failed our check, as it did no better between like cases than predicting no change. Against 10 measured levels of dangling bonds at Si and SiC under SiO₂, HSE06 was 0.58 eV off on average (28% of the gap). That failed our check, as it did no better between like cases than predicting no change. On Si its +1/0 levels were on average 0.31 eV too low (28%), and its 0/−1 levels 0.13 eV too high (12%). On SiC those of a C adatom over a second-layer C, which may not be the measured centre, were 2.01 eV too high (62%). Against 46 measured levels of main-group defects in bulk crystals, placed in the middle of such stacks' channels, HSE06 gave a value for 43, and was 0.13 eV off on average (7% of the gap). That missed our marks, but beat predicting no change between like cases. Against 24 measured levels of transition metals placed likewise, HSE06 was 0.18 eV off on average (13% of the gap). That passed our check. Against 9 measured levels in insulators, which are less surely assigned, HSE06 gave a value for 7, and was 0.54 eV off on average (8% of the insulator's calculated gap), mostly too low. That missed our marks, but beat predicting no change between like cases. Against 36 measured valence offsets at insulators, HSE06 was 0.73 eV off on average (36% of their size), mostly too low. That missed our marks, but beat predicting no change between like cases. HSE06's isotropic hyperfine couplings were a median of 22% from 9 measured ones. That missed our marks, but beat predicting no change between like cases. For HfO₂/SiO₂ on Si(001) (model 2), the HSE06 barrier for holes from Si into amorphous SiO₂, as a mean over its interfaces, is 0.63 eV (14%) under the median of 4 laboratories' measurements. For HfO₂/SiO₂ on Si(001) (model 2), the HSE06 barrier for holes from amorphous HfO₂ into amorphous SiO₂, as a mean over its interfaces, is 0.32 eV (32%) under the median of 2 laboratories' measurements. For HfO₂/SiO₂ on Si(001) (model 2), the HSE06 barrier for electrons from the valence edge of Si into amorphous SiO₂, as a mean over its interfaces, is 0.60 eV (14%) under the median of 2 laboratories' measurements. On HfO₂/SiO₂ on Si(001) (model 2): The disorder of so small a cell leaves a built-in field of about 0.6 V/nm in the film, in HSE06, which shifts its levels with depth."], "members": [{"member": "at a depth of 0.0 Å (O99, which was bonded to two Si)", "note": "At mid-gap HSE06 has the charge 0 when bare, and +1 with the passivant.", "HSE06": 1.72, "HISS": 1.82, "r²SCAN": 1.8}, {"member": "at a depth of 0.8 Å (O102, which was bonded to two Si)", "note": "At mid-gap HSE06 has the charge 0 when bare, and +1 with the passivant. In HSE06's charge 0 the passivant has left the defect's own atoms, and bonds to Si94. In HSE06's charge −1 the passivant has left the defect's own atoms, and bonds to Si162 and Hf271. With the passivant: In HSE06 these atoms have left their sites in the clean stack, by up to 1.5 Å: in charge 0, O99. The energies and levels of such a charge include that rearrangement.", "HSE06": 1.14, "HISS": 1.19, "r²SCAN": 1.28}, {"member": "at a depth of 1.0 Å (O104, which was bonded to two Si)", "HSE06": 2.15, "HISS": 2.29, "r²SCAN": 2.3}, {"member": "at a depth of 2.6 Å (O255, which was bonded to two Si)", "HSE06": 2.58, "HISS": 2.74, "r²SCAN": 2.71}], "agreement": {"margin": 0.05, "all methods": {"on_each_member's_sign": {"agree": 4, "disagree": 0}, "on_each_pair's_order": {"agree": 6, "disagree": 0}}, "HISS against HSE06": {"on_each_member's_sign": {"agree": 4, "disagree": 0}, "on_each_pair's_order": {"agree": 6, "disagree": 0}, "mean_difference": 0.113, "mean_absolute_difference_as_percent_of_the_mean_size": 5.9, "mean_absolute_difference_in_changes_between_members_as_percent_of_their_mean_size": 7.8}, "r²SCAN against HSE06": {"on_each_member's_sign": {"agree": 4, "disagree": 0}, "on_each_pair's_order": {"agree": 6, "disagree": 0}, "mean_difference": 0.125, "mean_absolute_difference_as_percent_of_the_mean_size": 6.6, "mean_absolute_difference_in_changes_between_members_as_percent_of_their_mean_size": 4.6}}}, {"quantity": "the energy that passivation takes up, in eV, with atoms exchanged with their elements and the Fermi level at mid-gap in Si", "methods_and_checks": ["Plane-wave PAW DFT, with waves that fade out about a cutoff of 510 eV and end at 561, the one k-point (¼, ¼, ¼) and 0.01 eV of Gaussian smearing. The meta-GGA r²SCAN and the screened hybrid HSE06 each relaxed all the atoms, at a fixed lattice. The learned potential PET-MAD proposed the forms. Each defect is in its lowest held charge, and a group such as OH is whole unless a note says otherwise. A layer's band edges are calculated apart, in the same functional on a k-mesh, and lined up by the potential at its inner atoms. They are the bulk material's, and lack a thin layer's confinement, though a monolayer's are those of the lone sheet. A crystal's have r²SCAN's shift from spin–orbit coupling, which nothing else has, and a glass's lie in the tails of its bands. Against 10 measured activation energies of H₂'s reaction with dangling bonds and of the H's loss, with zero-point terms, HSE06 was 0.35 eV off on average (16% of their size). That missed our marks, but beat predicting no change between like cases. The others' mean misses were: HISS 0.36 eV (17%), r²SCAN 0.39 eV (18%). At the Si and Ge of a channel, its barriers counted from H₂ in the gas were on average 0.33 eV too low (21%), and its energies to free an H atom 0.48 eV too high (18%). Some of the measured barriers count from H₂ dissolved in the oxide, which could move that first error by 0.1 eV (6%) either way. Those are all in Si, SiGe, SiC or SiO₂, and no other material's, passivant's or step's energy was checked. r²SCAN's anharmonic X–H stretches were on average 2.6% from 12 measured ones, some of them on free surfaces. That failed our check, as it did no better between like cases than predicting no change. Against 10 measured levels of dangling bonds at Si and SiC under SiO₂, HSE06 was 0.58 eV off on average (28% of the gap). That failed our check, as it did no better between like cases than predicting no change. On Si its +1/0 levels were on average 0.31 eV too low (28%), and its 0/−1 levels 0.13 eV too high (12%). On SiC those of a C adatom over a second-layer C, which may not be the measured centre, were 2.01 eV too high (62%). Against 46 measured levels of main-group defects in bulk crystals, placed in the middle of such stacks' channels, HSE06 gave a value for 43, and was 0.13 eV off on average (7% of the gap). That missed our marks, but beat predicting no change between like cases. Against 24 measured levels of transition metals placed likewise, HSE06 was 0.18 eV off on average (13% of the gap). That passed our check. Against 9 measured levels in insulators, which are less surely assigned, HSE06 gave a value for 7, and was 0.54 eV off on average (8% of the insulator's calculated gap), mostly too low. That missed our marks, but beat predicting no change between like cases. Against 36 measured valence offsets at insulators, HSE06 was 0.73 eV off on average (36% of their size), mostly too low. That missed our marks, but beat predicting no change between like cases. HSE06's isotropic hyperfine couplings were a median of 22% from 9 measured ones. That missed our marks, but beat predicting no change between like cases. For HfO₂/SiO₂ on Si(001) (model 2), the HSE06 barrier for holes from Si into amorphous SiO₂, as a mean over its interfaces, is 0.63 eV (14%) under the median of 4 laboratories' measurements. For HfO₂/SiO₂ on Si(001) (model 2), the HSE06 barrier for holes from amorphous HfO₂ into amorphous SiO₂, as a mean over its interfaces, is 0.32 eV (32%) under the median of 2 laboratories' measurements. For HfO₂/SiO₂ on Si(001) (model 2), the HSE06 barrier for electrons from the valence edge of Si into amorphous SiO₂, as a mean over its interfaces, is 0.60 eV (14%) under the median of 2 laboratories' measurements. On HfO₂/SiO₂ on Si(001) (model 2): The disorder of so small a cell leaves a built-in field of about 0.6 V/nm in the film, in HSE06, which shifts its levels with depth."], "members": [{"member": "at a depth of 0.0 Å (O99, which was bonded to two Si)", "note": "At mid-gap HSE06 has the charge 0 when bare, and +1 with the passivant.", "HSE06": 0.54, "HISS": 0.45, "r²SCAN": 0.53}, {"member": "at a depth of 0.8 Å (O102, which was bonded to two Si)", "note": "At mid-gap HSE06 has the charge 0 when bare, and +1 with the passivant. In HSE06's charge 0 the passivant has left the defect's own atoms, and bonds to Si94. In HSE06's charge −1 the passivant has left the defect's own atoms, and bonds to Si162 and Hf271. With the passivant: In HSE06 these atoms have left their sites in the clean stack, by up to 1.5 Å: in charge 0, O99. The energies and levels of such a charge include that rearrangement.", "HSE06": 1.13, "HISS": 1.07, "r²SCAN": 1.06}, {"member": "at a depth of 1.0 Å (O104, which was bonded to two Si)", "HSE06": 0.11, "HISS": -0.03, "r²SCAN": 0.04}, {"member": "at a depth of 2.6 Å (O255, which was bonded to two Si)", "HSE06": -0.31, "HISS": -0.47, "r²SCAN": -0.38}], "agreement": {"margin": 0.05, "all methods": {"on_each_member's_sign": {"agree": 3, "disagree": 0, "too_close_to_tell": 1}, "on_each_pair's_order": {"agree": 6, "disagree": 0}}, "HISS against HSE06": {"on_each_member's_sign": {"agree": 3, "disagree": 0, "too_close_to_tell": 1}, "on_each_pair's_order": {"agree": 6, "disagree": 0}, "mean_difference": -0.112, "mean_absolute_difference_as_percent_of_the_mean_size": 21.5, "mean_absolute_difference_in_changes_between_members_as_percent_of_their_mean_size": 7.4}, "r²SCAN against HSE06": {"on_each_member's_sign": {"agree": 3, "disagree": 0, "too_close_to_tell": 1}, "on_each_pair's_order": {"agree": 6, "disagree": 0}, "mean_difference": -0.055, "mean_absolute_difference_as_percent_of_the_mean_size": 10.5, "mean_absolute_difference_in_changes_between_members_as_percent_of_their_mean_size": 3.8}}}, {"quantity": "the level +1/0 with the passivant, in eV over the valence edge of Si", "methods_and_checks": ["Plane-wave PAW DFT, with waves that fade out about a cutoff of 510 eV and end at 561, the one k-point (¼, ¼, ¼) and 0.01 eV of Gaussian smearing. The meta-GGA r²SCAN and the screened hybrid HSE06 each relaxed all the atoms, at a fixed lattice. The learned potential PET-MAD proposed the forms. Each defect is in its lowest held charge, and a group such as OH is whole unless a note says otherwise. A layer's band edges are calculated apart, in the same functional on a k-mesh, and lined up by the potential at its inner atoms. They are the bulk material's, and lack a thin layer's confinement, though a monolayer's are those of the lone sheet. A crystal's have r²SCAN's shift from spin–orbit coupling, which nothing else has, and a glass's lie in the tails of its bands. Against 10 measured activation energies of H₂'s reaction with dangling bonds and of the H's loss, with zero-point terms, HSE06 was 0.35 eV off on average (16% of their size). That missed our marks, but beat predicting no change between like cases. The others' mean misses were: HISS 0.36 eV (17%), r²SCAN 0.39 eV (18%). At the Si and Ge of a channel, its barriers counted from H₂ in the gas were on average 0.33 eV too low (21%), and its energies to free an H atom 0.48 eV too high (18%). Some of the measured barriers count from H₂ dissolved in the oxide, which could move that first error by 0.1 eV (6%) either way. Those are all in Si, SiGe, SiC or SiO₂, and no other material's, passivant's or step's energy was checked. r²SCAN's anharmonic X–H stretches were on average 2.6% from 12 measured ones, some of them on free surfaces. That failed our check, as it did no better between like cases than predicting no change. Against 10 measured levels of dangling bonds at Si and SiC under SiO₂, HSE06 was 0.58 eV off on average (28% of the gap). That failed our check, as it did no better between like cases than predicting no change. On Si its +1/0 levels were on average 0.31 eV too low (28%), and its 0/−1 levels 0.13 eV too high (12%). On SiC those of a C adatom over a second-layer C, which may not be the measured centre, were 2.01 eV too high (62%). Against 46 measured levels of main-group defects in bulk crystals, placed in the middle of such stacks' channels, HSE06 gave a value for 43, and was 0.13 eV off on average (7% of the gap). That missed our marks, but beat predicting no change between like cases. Against 24 measured levels of transition metals placed likewise, HSE06 was 0.18 eV off on average (13% of the gap). That passed our check. Against 9 measured levels in insulators, which are less surely assigned, HSE06 gave a value for 7, and was 0.54 eV off on average (8% of the insulator's calculated gap), mostly too low. That missed our marks, but beat predicting no change between like cases. Against 36 measured valence offsets at insulators, HSE06 was 0.73 eV off on average (36% of their size), mostly too low. That missed our marks, but beat predicting no change between like cases. HSE06's isotropic hyperfine couplings were a median of 22% from 9 measured ones. That missed our marks, but beat predicting no change between like cases. For HfO₂/SiO₂ on Si(001) (model 2), the HSE06 barrier for holes from Si into amorphous SiO₂, as a mean over its interfaces, is 0.63 eV (14%) under the median of 4 laboratories' measurements. For HfO₂/SiO₂ on Si(001) (model 2), the HSE06 barrier for holes from amorphous HfO₂ into amorphous SiO₂, as a mean over its interfaces, is 0.32 eV (32%) under the median of 2 laboratories' measurements. For HfO₂/SiO₂ on Si(001) (model 2), the HSE06 barrier for electrons from the valence edge of Si into amorphous SiO₂, as a mean over its interfaces, is 0.60 eV (14%) under the median of 2 laboratories' measurements. On HfO₂/SiO₂ on Si(001) (model 2): The disorder of so small a cell leaves a built-in field of about 0.6 V/nm in the film, in HSE06, which shifts its levels with depth."], "members": [{"member": "at a depth of 0.0 Å (O99, which was bonded to two Si)", "note": "In HSE06 these two charges are never the lowest together.", "HSE06": 0.92, "HISS": 1.05, "TASK": 0.84, "r²SCAN": 0.65}, {"member": "at a depth of 0.8 Å (O102, which was bonded to two Si)", "note": "In HSE06 these two charges are never the lowest together. In HSE06's charge 0 the passivant has left the defect's own atoms, and bonds to Si94. In HSE06's charge −1 the passivant has left the defect's own atoms, and bonds to Si162 and Hf271. With the passivant: In HSE06 these atoms have left their sites in the clean stack, by up to 1.5 Å: in charge 0, O99. The energies and levels of such a charge include that rearrangement.", "HSE06": 0.84, "HISS": 1.0, "TASK": 0.58, "r²SCAN": 0.51}, {"member": "at a depth of 1.0 Å (O104, which was bonded to two Si)", "HSE06": 0.44, "HISS": 0.53, "TASK": 0.21, "r²SCAN": 0.16}, {"member": "at a depth of 2.6 Å (O255, which was bonded to two Si)", "HSE06": 0.34, "HISS": 0.54, "TASK": 0.01, "r²SCAN": -0.01}], "agreement": {"margin": 0.05, "HISS against HSE06": {"on_each_member's_sign": {"agree": 4, "disagree": 0}, "on_each_pair's_order": {"agree": 4, "disagree": 0, "too_close_to_tell": 2}, "mean_difference": 0.145, "mean_absolute_difference_as_percent_of_the_mean_size": 22.8, "mean_absolute_difference_in_changes_between_members_as_percent_of_their_mean_size": 16.8}, "TASK against HSE06": {"on_each_member's_sign": {"agree": 3, "disagree": 0, "too_close_to_tell": 1}, "on_each_pair's_order": {"agree": 6, "disagree": 0}, "mean_difference": -0.225, "mean_absolute_difference_as_percent_of_the_mean_size": 35.4, "mean_absolute_difference_in_changes_between_members_as_percent_of_their_mean_size": 36.4}, "r²SCAN against HSE06": {"on_each_member's_sign": {"agree": 3, "disagree": 0, "too_close_to_tell": 1}, "on_each_pair's_order": {"agree": 6, "disagree": 0}, "mean_difference": -0.307, "mean_absolute_difference_as_percent_of_the_mean_size": 48.4, "mean_absolute_difference_in_changes_between_members_as_percent_of_their_mean_size": 13.6}}}, {"quantity": "the level +1/−1 with the passivant, in eV over the valence edge of Si", "methods_and_checks": ["Plane-wave PAW DFT, with waves that fade out about a cutoff of 510 eV and end at 561, the one k-point (¼, ¼, ¼) and 0.01 eV of Gaussian smearing. The meta-GGA r²SCAN and the screened hybrid HSE06 each relaxed all the atoms, at a fixed lattice. The learned potential PET-MAD proposed the forms. Each defect is in its lowest held charge, and a group such as OH is whole unless a note says otherwise. A layer's band edges are calculated apart, in the same functional on a k-mesh, and lined up by the potential at its inner atoms. They are the bulk material's, and lack a thin layer's confinement, though a monolayer's are those of the lone sheet. A crystal's have r²SCAN's shift from spin–orbit coupling, which nothing else has, and a glass's lie in the tails of its bands. Against 10 measured activation energies of H₂'s reaction with dangling bonds and of the H's loss, with zero-point terms, HSE06 was 0.35 eV off on average (16% of their size). That missed our marks, but beat predicting no change between like cases. The others' mean misses were: HISS 0.36 eV (17%), r²SCAN 0.39 eV (18%). At the Si and Ge of a channel, its barriers counted from H₂ in the gas were on average 0.33 eV too low (21%), and its energies to free an H atom 0.48 eV too high (18%). Some of the measured barriers count from H₂ dissolved in the oxide, which could move that first error by 0.1 eV (6%) either way. Those are all in Si, SiGe, SiC or SiO₂, and no other material's, passivant's or step's energy was checked. r²SCAN's anharmonic X–H stretches were on average 2.6% from 12 measured ones, some of them on free surfaces. That failed our check, as it did no better between like cases than predicting no change. Against 10 measured levels of dangling bonds at Si and SiC under SiO₂, HSE06 was 0.58 eV off on average (28% of the gap). That failed our check, as it did no better between like cases than predicting no change. On Si its +1/0 levels were on average 0.31 eV too low (28%), and its 0/−1 levels 0.13 eV too high (12%). On SiC those of a C adatom over a second-layer C, which may not be the measured centre, were 2.01 eV too high (62%). Against 46 measured levels of main-group defects in bulk crystals, placed in the middle of such stacks' channels, HSE06 gave a value for 43, and was 0.13 eV off on average (7% of the gap). That missed our marks, but beat predicting no change between like cases. Against 24 measured levels of transition metals placed likewise, HSE06 was 0.18 eV off on average (13% of the gap). That passed our check. Against 9 measured levels in insulators, which are less surely assigned, HSE06 gave a value for 7, and was 0.54 eV off on average (8% of the insulator's calculated gap), mostly too low. That missed our marks, but beat predicting no change between like cases. Against 36 measured valence offsets at insulators, HSE06 was 0.73 eV off on average (36% of their size), mostly too low. That missed our marks, but beat predicting no change between like cases. HSE06's isotropic hyperfine couplings were a median of 22% from 9 measured ones. That missed our marks, but beat predicting no change between like cases. For HfO₂/SiO₂ on Si(001) (model 2), the HSE06 barrier for holes from Si into amorphous SiO₂, as a mean over its interfaces, is 0.63 eV (14%) under the median of 4 laboratories' measurements. For HfO₂/SiO₂ on Si(001) (model 2), the HSE06 barrier for holes from amorphous HfO₂ into amorphous SiO₂, as a mean over its interfaces, is 0.32 eV (32%) under the median of 2 laboratories' measurements. For HfO₂/SiO₂ on Si(001) (model 2), the HSE06 barrier for electrons from the valence edge of Si into amorphous SiO₂, as a mean over its interfaces, is 0.60 eV (14%) under the median of 2 laboratories' measurements. On HfO₂/SiO₂ on Si(001) (model 2): The disorder of so small a cell leaves a built-in field of about 0.6 V/nm in the film, in HSE06, which shifts its levels with depth."], "members": [{"member": "at a depth of 0.0 Å (O99, which was bonded to two Si)", "HSE06": 0.85, "HISS": 1.12, "TASK": 0.59, "r²SCAN": 0.6}, {"member": "at a depth of 0.8 Å (O102, which was bonded to two Si)", "note": "In HSE06's charge 0 the passivant has left the defect's own atoms, and bonds to Si94. In HSE06's charge −1 the passivant has left the defect's own atoms, and bonds to Si162 and Hf271. With the passivant: In HSE06 these atoms have left their sites in the clean stack, by up to 1.5 Å: in charge 0, O99. The energies and levels of such a charge include that rearrangement.", "HSE06": 0.58, "HISS": 0.8, "TASK": 0.41, "r²SCAN": 0.34}], "agreement": {"margin": 0.05, "HISS against HSE06": {"on_each_member's_sign": {"agree": 2, "disagree": 0}, "on_each_pair's_order": {"agree": 1, "disagree": 0}, "mean_difference": 0.245, "mean_absolute_difference_as_percent_of_the_mean_size": 34.3, "mean_absolute_difference_in_changes_between_members_as_percent_of_their_mean_size": 18.5}, "TASK against HSE06": {"on_each_member's_sign": {"agree": 2, "disagree": 0}, "on_each_pair's_order": {"agree": 1, "disagree": 0}, "mean_difference": -0.215, "mean_absolute_difference_as_percent_of_the_mean_size": 30.1, "mean_absolute_difference_in_changes_between_members_as_percent_of_their_mean_size": 33.3}, "r²SCAN against HSE06": {"on_each_member's_sign": {"agree": 2, "disagree": 0}, "on_each_pair's_order": {"agree": 1, "disagree": 0}, "mean_difference": -0.245, "mean_absolute_difference_as_percent_of_the_mean_size": 34.3, "mean_absolute_difference_in_changes_between_members_as_percent_of_their_mean_size": 3.7}}}, {"quantity": "the level 0/−1 with the passivant, in eV over the valence edge of Si", "methods_and_checks": ["Plane-wave PAW DFT, with waves that fade out about a cutoff of 510 eV and end at 561, the one k-point (¼, ¼, ¼) and 0.01 eV of Gaussian smearing. The meta-GGA r²SCAN and the screened hybrid HSE06 each relaxed all the atoms, at a fixed lattice. The learned potential PET-MAD proposed the forms. Each defect is in its lowest held charge, and a group such as OH is whole unless a note says otherwise. A layer's band edges are calculated apart, in the same functional on a k-mesh, and lined up by the potential at its inner atoms. They are the bulk material's, and lack a thin layer's confinement, though a monolayer's are those of the lone sheet. A crystal's have r²SCAN's shift from spin–orbit coupling, which nothing else has, and a glass's lie in the tails of its bands. Against 10 measured activation energies of H₂'s reaction with dangling bonds and of the H's loss, with zero-point terms, HSE06 was 0.35 eV off on average (16% of their size). That missed our marks, but beat predicting no change between like cases. The others' mean misses were: HISS 0.36 eV (17%), r²SCAN 0.39 eV (18%). At the Si and Ge of a channel, its barriers counted from H₂ in the gas were on average 0.33 eV too low (21%), and its energies to free an H atom 0.48 eV too high (18%). Some of the measured barriers count from H₂ dissolved in the oxide, which could move that first error by 0.1 eV (6%) either way. Those are all in Si, SiGe, SiC or SiO₂, and no other material's, passivant's or step's energy was checked. r²SCAN's anharmonic X–H stretches were on average 2.6% from 12 measured ones, some of them on free surfaces. That failed our check, as it did no better between like cases than predicting no change. Against 10 measured levels of dangling bonds at Si and SiC under SiO₂, HSE06 was 0.58 eV off on average (28% of the gap). That failed our check, as it did no better between like cases than predicting no change. On Si its +1/0 levels were on average 0.31 eV too low (28%), and its 0/−1 levels 0.13 eV too high (12%). On SiC those of a C adatom over a second-layer C, which may not be the measured centre, were 2.01 eV too high (62%). Against 46 measured levels of main-group defects in bulk crystals, placed in the middle of such stacks' channels, HSE06 gave a value for 43, and was 0.13 eV off on average (7% of the gap). That missed our marks, but beat predicting no change between like cases. Against 24 measured levels of transition metals placed likewise, HSE06 was 0.18 eV off on average (13% of the gap). That passed our check. Against 9 measured levels in insulators, which are less surely assigned, HSE06 gave a value for 7, and was 0.54 eV off on average (8% of the insulator's calculated gap), mostly too low. That missed our marks, but beat predicting no change between like cases. Against 36 measured valence offsets at insulators, HSE06 was 0.73 eV off on average (36% of their size), mostly too low. That missed our marks, but beat predicting no change between like cases. HSE06's isotropic hyperfine couplings were a median of 22% from 9 measured ones. That missed our marks, but beat predicting no change between like cases. For HfO₂/SiO₂ on Si(001) (model 2), the HSE06 barrier for holes from Si into amorphous SiO₂, as a mean over its interfaces, is 0.63 eV (14%) under the median of 4 laboratories' measurements. For HfO₂/SiO₂ on Si(001) (model 2), the HSE06 barrier for holes from amorphous HfO₂ into amorphous SiO₂, as a mean over its interfaces, is 0.32 eV (32%) under the median of 2 laboratories' measurements. For HfO₂/SiO₂ on Si(001) (model 2), the HSE06 barrier for electrons from the valence edge of Si into amorphous SiO₂, as a mean over its interfaces, is 0.60 eV (14%) under the median of 2 laboratories' measurements. On HfO₂/SiO₂ on Si(001) (model 2): The disorder of so small a cell leaves a built-in field of about 0.6 V/nm in the film, in HSE06, which shifts its levels with depth."], "members": [{"member": "at a depth of 0.0 Å (O99, which was bonded to two Si)", "note": "In HSE06 these two charges are never the lowest together.", "HSE06": 0.79, "HISS": 1.2, "TASK": 0.33, "r²SCAN": 0.56}, {"member": "at a depth of 0.8 Å (O102, which was bonded to two Si)", "note": "In HSE06 these two charges are never the lowest together. In HSE06's charge 0 the passivant has left the defect's own atoms, and bonds to Si94. In HSE06's charge −1 the passivant has left the defect's own atoms, and bonds to Si162 and Hf271. With the passivant: In HSE06 these atoms have left their sites in the clean stack, by up to 1.5 Å: in charge 0, O99. The energies and levels of such a charge include that rearrangement.", "HSE06": 0.32, "HISS": 0.6, "TASK": 0.24, "r²SCAN": 0.18}, {"member": "at a depth of 1.0 Å (O104, which was bonded to two Si)", "HSE06": 1.29, "HISS": 1.64, "TASK": 1.21, "r²SCAN": 1.02}, {"member": "at a depth of 2.6 Å (O255, which was bonded to two Si)", "HSE06": 0.89, "HISS": 1.25, "TASK": 0.99, "r²SCAN": 0.72}], "agreement": {"margin": 0.05, "HISS against HSE06": {"on_each_member's_sign": {"agree": 4, "disagree": 0}, "on_each_pair's_order": {"agree": 5, "disagree": 0, "too_close_to_tell": 1}, "mean_difference": 0.35, "mean_absolute_difference_as_percent_of_the_mean_size": 42.6, "mean_absolute_difference_in_changes_between_members_as_percent_of_their_mean_size": 13.3}, "TASK against HSE06": {"on_each_member's_sign": {"agree": 4, "disagree": 0}, "on_each_pair's_order": {"agree": 6, "disagree": 0}, "mean_difference": -0.13, "mean_absolute_difference_as_percent_of_the_mean_size": 21.9, "mean_absolute_difference_in_changes_between_members_as_percent_of_their_mean_size": 55.8}, "r²SCAN against HSE06": {"on_each_member's_sign": {"agree": 4, "disagree": 0}, "on_each_pair's_order": {"agree": 6, "disagree": 0}, "mean_difference": -0.203, "mean_absolute_difference_as_percent_of_the_mean_size": 24.6, "mean_absolute_difference_in_changes_between_members_as_percent_of_their_mean_size": 15.0}}}]}